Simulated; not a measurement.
{"what": "Decomposition of AlH2(MeCp) in the gas", "formula": "AlC6H9", "abbreviations": {"MeCpH": "1-methylcyclopentadiene, C6H8", "MeCp": "methylcyclopentadienyl, C6H7"}, "about": "The first step by which one uncharged molecule falls into two, in the gas, which competes with atomic layer deposition. Routes of several steps, chains of radicals, reactions between molecules and those on surfaces weren't searched, and any of them can be far faster. The molecule is a precursor, a co-reactant or a possible by-product of a cycle that deposits a conductor, and may never have been made. Formulas show which atoms are joined, and no multiple bonds.", "method": {"program": "The DFT code, in Gaussian basis sets, with all electrons and scalar relativity (X2C), but for the values that are marked as in plane waves.", "search": "The learned potential OrbMol-v2 searched each species' shapes, conformers and spins. It also ranked the breaking of every bond outside a ring, and the usual eliminations, in which an atom or group moves through a ring of up to six to another that then leaves. It sought the saddles of up to six with low products. DFT followed the loss of each ligand from a metal, and what the potential found likeliest of the rest. Retro-ene steps, those that break two bonds of a ring, and most within one alkyl group weren't searched.", "structures": "The lowest few forms of each low spin, and the saddles, were relaxed in PBE0-D3(BJ), which also gave the harmonic vibrations. That used x2c-TZVPPall on C and H, and the energies' basis on other atoms.", "energies": "Single points on those structures, each with a search for lower electronic states, in x2c-TZVPPall (quadruple zeta from K on) with added diffuse functions, and with no counterpoise correction. Open shells are unrestricted, and so is a singlet where that lowers it. Each species has the spin that is lowest in ωB97M-V, which is the main method, and a saddle has the molecule's. ωB97M(2) is a double hybrid, which can fail badly for a partly filled d shell.", "CCSD(T)": "On restricted Hartree–Fock orbitals, in x2c-TZVPPall, plus MP2's change on going to x2c-QZVPPall with added diffuse functions. Hf to Hg instead have cc-pwCVTZ-PP and cc-pwCVQZ-PP, with core potentials. The valence is correlated, with any shells just under it. It isn't extrapolated to a complete basis.", "plane_waves": "Four functionals that are used on metals' surfaces are shown for comparison, and enter no rate. They are PAW single points on the same structures and spins, with 10 Å or more between periodic images, and cutoffs centred on 510 or 570 eV. RPBE has no dispersion, and optB88-vdW is close kin to rev-vdW-DF2, so their agreement shows little.", "thermal_terms": "An ideal gas of rigid rotors with unscaled harmonic vibrations, in one conformer. The entropy of modes under about 100 cm⁻¹ is damped by Grimme's formula. All the methods share these terms, and the spin–orbit shift.", "charges_and_bond_orders": "Intrinsic charges come from the DFT code's own form of intrinsic atomic orbitals, and bond orders are Wiberg–Mayer indices in similar orbitals.", "rates": "A channel with a saddle has transition-state theory's rate, with no tunnelling. One without is a rough ceiling, as no path was calculated: the equilibrium constant, times the rate at which its products would rejoin at every collision of hard spheres 5 Å across. That ceiling and kT/h cap every channel. A barrier to rejoining, a change of spin or the need to line up can make the real rate lower by powers of ten. Each is then slowed to 100 Pa of N2 by Lindemann and Hinshelwood's formula, with strong collisions and harmonic states. They're forward rates alone, and an error of 10 kJ/mol changes one 8-fold at 300 °C. The shared entropies' error can be tenfold too, and isn't in the spread."}, "check_against_measurements": "A check on 9 measured activation energies (of β-hydride elimination from alkyls of B, Al and Ga, and of the decay of SiH4, Si2H6 and GeH4) missed its marks, as only 5 gave a saddle in PBE0. With ωB97M-V added for such saddles, 9 of the same cases give one, and ωB97M-V is off by a mean of 10 kJ/mol (6.3%), and most on Si2H6, whose saddle lies under its products. Its changes between like molecules are 83% off, and too few are clear for a verdict. On 36 measured main-group bond enthalpies (nearly all to H, halogens or alkyls, and none of them to Ga or In), ωB97M-V is off by a mean of 10 kJ/mol (3.1%), and passes the marks that were set beforehand. Against 5 measured rates of silanes' and aluminium alkyls' eliminations at high pressure, the rates were off by a mean factor of 18.1 in ωB97M-V, 19.8 in PBE0-D3(BJ) and 86.0 in r²SCAN-D4. As free-energy barriers, in ωB97M-V, 8 differences between them of over 0.2 eV (0.68 on average) were 29% off, and 100% had the right sign. So ωB97M-V missed our pass mark (tenfold, with differences under 50% off and 85% right in sign). No transition metal's rate was checked, nor the slowing at low pressure.", "searched": {"starts_of_the_molecule": 28, "channels_ranked_by_the_learned_potential": 16, "saddles_sought": 6, "saddles_that_it_found": 6}, "channels": [{"reaction": "AlH2(MeCp) → AlH3 + cyclo[C(CH2)CHCHCHCH]", "how": "H moves from C to Al, in a form in which a ligand has partly or wholly let go of the metal", "products_less_the_molecule": {"enthalpy_at_298_K_kJ_per_mol": {"ωB97M-V": 209.8, "PBE0-D3(BJ)": 221.1, "r²SCAN-D4": 212.5, "ωB97M(2)": 202.5, "CCSD(T)": 190.2}, "agreement": "They agree on its sign, and span 31 kJ/mol, or 15% of ωB97M-V's.", "the_same_in_plane_waves": {"rev-vdW-DF2": 187.4, "r²SCAN+rVV10": 216.8, "optB88-vdW": 178.2, "RPBE": 163.2}, "PBE0-D3(BJ)_entropy_at_298_K_and_1_bar_J_per_mol_K": 143}, "saddle": {"notes": "It's the lowest of 16 tries with the learned potential, refined in PBE0-D3(BJ). Only the potential's own saddle, which lies close by, was followed downhill to both sides. At the saddle these bonds of the molecule are already open: Al–C (3.06 Å), Al–C (3.81 Å), Al–C (3.72 Å). So it may join an isomer of the molecule to a complex of the products. The opening's own barrier wasn't calculated, which makes the rate a ceiling for this route, and another molecule's saddle may be of another kind. In ωB97M-V's enthalpy it lies below the separate products.", "over_the_molecule": {"enthalpy_at_298_K_kJ_per_mol": {"ωB97M-V": 199.6, "PBE0-D3(BJ)": 190.5, "r²SCAN-D4": 176.8, "ωB97M(2)": 197.2, "CCSD(T)": 188.8}, "agreement": "They agree on its sign, and span 23 kJ/mol, or 11% of ωB97M-V's.", "the_same_in_plane_waves": {"rev-vdW-DF2": 161.0, "r²SCAN+rVV10": 178.4, "optB88-vdW": 154.8, "RPBE": 161.7}, "PBE0-D3(BJ)_entropy_at_298_K_and_1_bar_J_per_mol_K": -4}, "in_PBE0-D3(BJ)": {"imaginary_wavenumber_cm⁻¹": 526, "breaking": [{"bond": "C–H", "length_Å": 1.877, "PBE0_order": 0.2}, {"bond": "Al–C", "length_Å": 2.877, "PBE0_order": 0.06}], "forming": [{"bond": "Al–H", "length_Å": 1.648, "PBE0_order": 0.6}], "atoms_Å": "Al 0.000 0.000 0.000; C 2.035 0.858 0.707; H 1.458 -0.183 -0.745; H 2.236 1.646 -0.007; H 2.802 0.103 0.813; C 1.095 1.040 1.708; C 0.940 0.216 2.901; H 1.465 -0.711 3.080; C 0.050 0.835 3.712; H -0.270 0.487 4.684; C -0.415 2.048 3.073; H -1.127 2.739 3.500; C 0.193 2.180 1.868; H 0.076 2.980 1.153; H -0.867 1.085 -0.752; H -0.468 -1.340 0.687"}}, "ceiling_on_the_forward_rate_at_300_°C": {"log10_per_s_in_100_Pa_of_N2": {"ωB97M-V": -5.4, "PBE0-D3(BJ)": -4.5, "r²SCAN-D4": -3.3, "ωB97M(2)": -5.1, "CCSD(T)": -4.4}, "in_ωB97M-V": {"at_high_pressure": {"log10_per_s": -5.4, "Arrhenius_energy_kJ_per_mol": 204, "log10_of_the_prefactor_per_s": 13.2}, "log10_of_the_share_of_10_Pa_of_this_reactant_that_this_step_alone_would_split_at_equilibrium": -3.8}}}, {"reaction": "AlH2(MeCp) → AlH + cyclo[C(CH3)CHCH2CHCH]", "how": "C moves from Al to H, in a form in which a ligand has partly or wholly let go of the metal", "products_less_the_molecule": {"enthalpy_at_298_K_kJ_per_mol": {"ωB97M-V": 201.5, "PBE0-D3(BJ)": 213.8, "r²SCAN-D4": 230.2, "ωB97M(2)": 199.3, "CCSD(T)": 191.7}, "agreement": "They agree on its sign, and span 39 kJ/mol, or 19% of ωB97M-V's.", "the_same_in_plane_waves": {"rev-vdW-DF2": 192.1, "r²SCAN+rVV10": 233.3, "optB88-vdW": 189.2, "RPBE": 170.3}, "PBE0-D3(BJ)_entropy_at_298_K_and_1_bar_J_per_mol_K": 143}, "saddle": {"notes": "It's the lowest of 16 tries with the learned potential, refined in PBE0-D3(BJ). It was followed downhill to both sides in PBE0-D3(BJ). At the saddle these bonds of the molecule are already open: Al–C (3.17 Å). So it may join an isomer of the molecule to a complex of the products. The opening's own barrier wasn't calculated, which makes the rate a ceiling for this route, and another molecule's saddle may be of another kind.", "over_the_molecule": {"enthalpy_at_298_K_kJ_per_mol": {"ωB97M-V": 215.4, "PBE0-D3(BJ)": 198.4, "r²SCAN-D4": 195.5, "ωB97M(2)": 213.6, "CCSD(T)": 209.5}, "agreement": "They agree on its sign, and span 20 kJ/mol, or 9% of ωB97M-V's.", "the_same_in_plane_waves": {"rev-vdW-DF2": 182.7, "r²SCAN+rVV10": 195.6, "optB88-vdW": 185.9, "RPBE": 182.5}, "PBE0-D3(BJ)_entropy_at_298_K_and_1_bar_J_per_mol_K": -7}, "in_PBE0-D3(BJ)": {"imaginary_wavenumber_cm⁻¹": 754, "breaking": [{"bond": "Al–C", "length_Å": 2.375, "PBE0_order": 0.16}, {"bond": "Al–H", "length_Å": 1.773, "PBE0_order": 0.39}], "forming": [{"bond": "C–H", "length_Å": 1.381, "PBE0_order": 0.52}], "atoms_Å": "Al 0.000 0.000 0.000; C 3.686 1.410 -1.400; H 3.498 0.648 -2.160; H 3.916 2.347 -1.907; H 4.571 1.092 -0.843; C 2.510 1.549 -0.501; C 1.998 0.486 0.330; H 2.629 -0.343 0.635; C 0.965 1.077 1.262; H 1.132 1.176 2.326; C 0.571 2.261 0.447; H -0.133 2.984 0.844; C 1.709 2.644 -0.371; H 1.772 3.549 -0.961; H -1.159 -1.077 0.054; H -0.178 1.675 -0.554"}}, "ceiling_on_the_forward_rate_at_300_°C": {"log10_per_s_in_100_Pa_of_N2": {"ωB97M-V": -6.9, "PBE0-D3(BJ)": -5.3, "r²SCAN-D4": -5.1, "ωB97M(2)": -6.7, "CCSD(T)": -6.4}, "in_ωB97M-V": {"at_high_pressure": {"log10_per_s": -6.9, "Arrhenius_energy_kJ_per_mol": 220, "log10_of_the_prefactor_per_s": 13.2}, "log10_of_the_share_of_10_Pa_of_this_reactant_that_this_step_alone_would_split_at_equilibrium": -3.4}}}, {"reaction": "AlH2(MeCp) → AlH + MeCpH", "how": "C moves from Al to H, in a form in which a ligand has partly or wholly let go of the metal", "products_less_the_molecule": {"enthalpy_at_298_K_kJ_per_mol": {"ωB97M-V": 202.7, "PBE0-D3(BJ)": 214.8, "r²SCAN-D4": 231.2, "ωB97M(2)": 200.5, "CCSD(T)": 192.8}, "agreement": "They agree on its sign, and span 38 kJ/mol, or 19% of ωB97M-V's.", "the_same_in_plane_waves": {"rev-vdW-DF2": 193.0, "r²SCAN+rVV10": 234.2, "optB88-vdW": 190.0, "RPBE": 171.4}, "PBE0-D3(BJ)_entropy_at_298_K_and_1_bar_J_per_mol_K": 144}, "saddle": {"notes": "It's the lowest of 16 tries with the learned potential, refined in PBE0-D3(BJ). It was followed downhill to both sides in PBE0-D3(BJ). At the saddle these bonds of the molecule are already open: Al–C (3.18 Å). So it may join an isomer of the molecule to a complex of the products. The opening's own barrier wasn't calculated, which makes the rate a ceiling for this route, and another molecule's saddle may be of another kind.", "over_the_molecule": {"enthalpy_at_298_K_kJ_per_mol": {"ωB97M-V": 219.9, "PBE0-D3(BJ)": 201.6, "r²SCAN-D4": 199.2, "ωB97M(2)": 217.7, "CCSD(T)": 212.3}, "agreement": "They agree on its sign, and span 21 kJ/mol, or 9% of ωB97M-V's.", "the_same_in_plane_waves": {"rev-vdW-DF2": 184.7, "r²SCAN+rVV10": 199.2, "optB88-vdW": 188.3, "RPBE": 184.4}, "PBE0-D3(BJ)_entropy_at_298_K_and_1_bar_J_per_mol_K": -8}, "in_PBE0-D3(BJ)": {"imaginary_wavenumber_cm⁻¹": 634, "breaking": [{"bond": "Al–C", "length_Å": 2.373, "PBE0_order": 0.16}, {"bond": "Al–H", "length_Å": 1.798, "PBE0_order": 0.36}], "forming": [{"bond": "C–H", "length_Å": 1.344, "PBE0_order": 0.55}], "atoms_Å": "Al 0.000 0.000 0.000; C 4.068 1.034 -1.425; H 3.772 0.485 -2.328; H 4.325 2.048 -1.739; H 4.970 0.562 -1.034; C 2.979 1.026 -0.416; C 2.882 0.275 0.713; H 3.649 -0.397 1.076; C 1.580 0.416 1.311; H 1.394 0.165 2.349; C 0.900 1.580 0.643; H 0.665 2.501 1.160; C 1.643 1.585 -0.646; H 1.471 2.378 -1.368; H -1.523 -0.357 -0.250; H 1.142 0.516 -1.289"}}, "ceiling_on_the_forward_rate_at_300_°C": {"log10_per_s_in_100_Pa_of_N2": {"ωB97M-V": -7.3, "PBE0-D3(BJ)": -5.6, "r²SCAN-D4": -5.4, "ωB97M(2)": -7.1, "CCSD(T)": -6.6}, "in_ωB97M-V": {"at_high_pressure": {"log10_per_s": -7.3, "Arrhenius_energy_kJ_per_mol": 225, "log10_of_the_prefactor_per_s": 13.2}, "log10_of_the_share_of_10_Pa_of_this_reactant_that_this_step_alone_would_split_at_equilibrium": -3.5}}}, {"reaction": "AlH2(MeCp) → AlH2 + MeCp", "how": "a ligand leaves the metal", "products_less_the_molecule": {"enthalpy_at_298_K_kJ_per_mol": {"ωB97M-V": 344.8, "PBE0-D3(BJ)": 327.4, "r²SCAN-D4": 317.5, "ωB97M(2)": 341.2, "CCSD(T)": 332.7}, "agreement": "They agree on its sign, and span 27 kJ/mol, or 8% of ωB97M-V's.", "the_same_in_plane_waves": {"rev-vdW-DF2": 311.1, "r²SCAN+rVV10": 320.5, "optB88-vdW": 304.8, "RPBE": 278.5}, "PBE0-D3(BJ)_entropy_at_298_K_and_1_bar_J_per_mol_K": 178}, "ceiling_on_the_forward_rate_at_300_°C": {"log10_per_s_in_100_Pa_of_N2": {"ωB97M-V": -12.2, "PBE0-D3(BJ)": -10.6, "r²SCAN-D4": -9.7, "ωB97M(2)": -11.9, "CCSD(T)": -11.1}, "in_ωB97M-V": {"at_high_pressure": {"log10_per_s": -12.2, "Arrhenius_energy_kJ_per_mol": 342, "log10_of_the_prefactor_per_s": 19.0}, "log10_of_the_share_of_10_Pa_of_this_reactant_that_this_step_alone_would_split_at_equilibrium": -9.1}}}, {"reaction": "AlH2(MeCp) → AlH(MeCp) + H", "how": "a ligand leaves the metal", "products_less_the_molecule": {"enthalpy_at_298_K_kJ_per_mol": {"ωB97M-V": 341.8, "PBE0-D3(BJ)": 317.0, "r²SCAN-D4": 319.2, "ωB97M(2)": 337.7, "CCSD(T)": 336.4}, "agreement": "They agree on its sign, and span 25 kJ/mol, or 7% of ωB97M-V's.", "the_same_in_plane_waves": {"rev-vdW-DF2": 326.0, "r²SCAN+rVV10": 318.8, "optB88-vdW": 326.8, "RPBE": 304.4}, "PBE0-D3(BJ)_entropy_at_298_K_and_1_bar_J_per_mol_K": 117}, "ceiling_on_the_forward_rate_at_300_°C": {"log10_per_s_in_100_Pa_of_N2": {"ωB97M-V": -14.4, "PBE0-D3(BJ)": -12.1, "r²SCAN-D4": -12.3, "ωB97M(2)": -14.0, "CCSD(T)": -13.9}, "in_ωB97M-V": {"at_high_pressure": {"log10_per_s": -14.4, "Arrhenius_energy_kJ_per_mol": 342, "log10_of_the_prefactor_per_s": 16.8}, "log10_of_the_share_of_10_Pa_of_this_reactant_that_this_step_alone_would_split_at_equilibrium": -10.5}}}], "these_channels_together": {"conditions": "10 Pa of the vapour in 100 Pa of N2. In ωB97M-V at 300 °C the fastest is AlH2(MeCp) → AlH3 + cyclo[C(CH2)CHCHCHCH], which has only a ceiling. It's for single molecules, with no oligomer counted.", "fastest_of_them_at_300_°C": "the same in every method", "log10_of_the_ceiling_on_the_forward_rate_per_s": {"100 °C": {"ωB97M-V": -15.3, "PBE0-D3(BJ)": -14.0, "r²SCAN-D4": -12.3, "ωB97M(2)": -14.9, "CCSD(T)": -13.7}, "200 °C": {"ωB97M-V": -9.3, "PBE0-D3(BJ)": -8.2, "r²SCAN-D4": -6.7, "ωB97M(2)": -9.0, "CCSD(T)": -8.1}, "300 °C": {"ωB97M-V": -5.3, "PBE0-D3(BJ)": -4.4, "r²SCAN-D4": -3.3, "ωB97M(2)": -5.1, "CCSD(T)": -4.4}, "400 °C": {"ωB97M-V": -2.6, "PBE0-D3(BJ)": -1.8, "r²SCAN-D4": -0.8, "ωB97M(2)": -2.4, "CCSD(T)": -1.7}}, "spread_across_methods_in_powers_of_ten": {"100 °C": 3.0, "200 °C": 2.5, "300 °C": 2.1, "400 °C": 1.8}, "°C_at_which_the_ceiling_on_the_forward_rate_reaches_0.01_per_s": {"ωB97M-V": 425, "PBE0-D3(BJ)": 390, "r²SCAN-D4": 345, "ωB97M(2)": 415, "CCSD(T)": 390}, "°C_at_which_AlH2(MeCp) → AlH3 + cyclo[C(CH2)CHCHCHCH]_alone_would_split_1%_of_10_Pa_of_its_reactant_at_equilibrium": {"ωB97M-V": 430, "PBE0-D3(BJ)": 465, "r²SCAN-D4": 440, "ωB97M(2)": 405, "CCSD(T)": 365}}, "species": [{"species": "AlH2(MeCp)", "spin_in_ωB97M-V": "singlet", "in_PBE0-D3(BJ)": {"ligands": [{"ligand": "MeCp", "count": 1, "distances_Å": {"Al–C": [2.243, 2.243, 2.279, 2.279, 2.289]}, "summed_bond_order": 1.06, "intrinsic_charge_e": -0.34}, {"ligand": "H", "count": 2, "distances_Å": {"Al–H": [1.59]}, "summed_bond_order": 0.89, "intrinsic_charge_e": -0.24}], "centre's_charge_e": {"intrinsic": 0.84, "Bader": 2.27}, "dipole_moment_D": 1.87, "highest_filled_level_eV": -6.37, "orbital_gap_eV": 6.16, "zero_point_energy_kJ_per_mol": 328.1, "entropy_at_298_K_J_per_mol_K": 357, "atoms_Å": "Al 0.000 0.000 0.000; C 3.023 0.873 -0.919; H 2.608 0.249 -1.718; H 3.283 1.840 -1.351; H 3.939 0.400 -0.566; C 2.038 1.027 0.184; C 1.846 0.137 1.267; H 2.460 -0.725 1.485; C 0.760 0.612 2.060; H 0.369 0.135 2.945; C 0.242 1.751 1.438; H -0.622 2.314 1.757; C 1.004 1.989 0.257; H 0.856 2.803 -0.438; H -1.466 -0.424 0.448; H 0.438 -0.577 -1.426"}}, {"species": "AlH2", "spin_in_ωB97M-V": "doublet", "in_PBE0-D3(BJ)": {"ligands": [{"ligand": "H", "count": 2, "distances_Å": {"Al–H": [1.601]}, "summed_bond_order": 0.94, "intrinsic_charge_e": -0.22}], "centre's_charge_e": {"intrinsic": 0.43, "Bader": 1.45}, "atoms_Å": "Al 0.000 0.000 0.000; H 0.896 1.289 0.314; H -1.083 0.102 -1.176"}}, {"species": "MeCp", "spin_in_ωB97M-V": "doublet", "in_PBE0-D3(BJ)": {"bond_lengths_Å": {"C–H": [1.08, 1.09], "C–C": [1.35, 1.38, 1.41, 1.45, 1.46, 1.48]}, "atoms_Å": "C 0.000 0.000 0.000; H 0.446 0.921 -0.373; H -1.075 0.029 -0.204; H 0.399 -0.838 -0.580; C 0.255 -0.192 1.443; C 0.974 0.672 2.300; H 1.438 1.600 2.006; C 0.967 0.113 3.557; H 1.430 0.522 4.445; C 0.223 -1.146 3.503; H 0.053 -1.803 4.343; C -0.203 -1.323 2.229; H -0.781 -2.150 1.843"}}, {"species": "AlH(MeCp)", "spin_in_ωB97M-V": "doublet", "in_PBE0-D3(BJ)": {"ligands": [{"ligand": "MeCp", "count": 1, "distances_Å": {"Al–C": [2.252, 2.253, 2.254, 2.358, 2.359]}, "summed_bond_order": 1.15, "intrinsic_charge_e": -0.31}, {"ligand": "H", "count": 1, "distances_Å": {"Al–H": [1.636]}, "summed_bond_order": 0.88, "intrinsic_charge_e": -0.23}], "centre's_charge_e": {"intrinsic": 0.54, "Bader": 1.49}, "atoms_Å": "Al 0.000 0.000 0.000; C -0.286 2.174 -2.424; H 0.793 2.236 -2.562; H -0.722 3.119 -2.760; H -0.662 1.384 -3.075; C -0.635 1.916 -0.999; C 0.148 2.245 0.132; H 1.106 2.744 0.105; C -0.573 1.880 1.305; H -0.219 1.982 2.319; C -1.767 1.274 0.903; H -2.504 0.826 1.551; C -1.794 1.260 -0.521; H -2.590 0.869 -1.137; H 0.713 -0.547 -1.367"}}, {"species": "H", "spin_in_ωB97M-V": "doublet"}, {"species": "AlH3", "spin_in_ωB97M-V": "singlet", "in_PBE0-D3(BJ)": {"ligands": [{"ligand": "H", "count": 3, "distances_Å": {"Al–H": [1.584]}, "summed_bond_order": 0.93, "intrinsic_charge_e": -0.23}], "centre's_charge_e": {"intrinsic": 0.7, "Bader": 2.22}, "atoms_Å": "Al 0.000 0.000 0.000; H -1.495 0.428 0.302; H 0.304 -1.413 -0.650; H 1.192 0.985 0.348"}}, {"species": "cyclo[C(CH2)CHCHCHCH]", "spin_in_ωB97M-V": "singlet", "in_PBE0-D3(BJ)": {"bond_lengths_Å": {"C–H": [1.08], "C–C": [1.34, 1.35, 1.47]}, "atoms_Å": "C 0.000 0.000 0.000; H 0.631 -0.708 0.524; H 0.177 0.136 -1.060; C -0.958 0.679 0.636; C -1.875 1.660 0.051; H -1.878 1.952 -0.988; C -2.681 2.106 1.033; H -3.470 2.838 0.933; C -2.323 1.437 2.288; H -2.811 1.609 3.237; C -1.302 0.590 2.058; H -0.804 -0.052 2.769"}}, {"species": "AlH", "spin_in_ωB97M-V": "singlet", "in_PBE0-D3(BJ)": {"ligands": [{"ligand": "H", "count": 1, "distances_Å": {"Al–H": [1.665]}, "summed_bond_order": 0.94, "intrinsic_charge_e": -0.26}], "centre's_charge_e": {"intrinsic": 0.26, "Bader": 0.78}, "atoms_Å": "Al 0.000 0.000 0.000; H 0.126 -0.850 1.426"}}, {"species": "cyclo[C(CH3)CHCH2CHCH]", "spin_in_ωB97M-V": "singlet", "in_PBE0-D3(BJ)": {"bond_lengths_Å": {"C–H": [1.08, 1.09, 1.1], "C–C": [1.34, 1.47, 1.49]}, "atoms_Å": "C 0.000 0.000 0.000; H -0.160 -0.681 -0.841; H -0.927 0.545 0.177; H 0.763 0.718 -0.315; C 0.433 -0.742 1.215; C 1.644 -1.565 1.279; H 2.327 -1.705 0.451; C 1.762 -2.102 2.502; H 2.552 -2.753 2.850; C 0.610 -1.657 3.341; H 0.944 -1.113 4.233; H 0.024 -2.508 3.710; C -0.174 -0.792 2.413; H -1.092 -0.288 2.683"}}, {"species": "MeCpH", "spin_in_ωB97M-V": "singlet", "in_PBE0-D3(BJ)": {"bond_lengths_Å": {"C–H": [1.08, 1.09, 1.1], "C–C": [1.34, 1.46, 1.49, 1.5]}, "atoms_Å": "C 0.000 0.000 0.000; H 0.407 -0.996 0.198; H -0.278 0.047 -1.053; H -0.915 0.088 0.594; C 0.977 1.064 0.345; C 1.505 2.003 -0.460; H 1.287 2.122 -1.514; C 2.424 2.844 0.300; H 2.981 3.674 -0.113; C 2.461 2.423 1.573; H 3.047 2.842 2.378; C 1.544 1.253 1.719; H 0.756 1.437 2.459; H 2.074 0.356 2.063"}}], "relaxed_again_in_plane_waves": {"method": "From the same search, relaxed in rev-vdW-DF2 with the spin held, and with vibrations by finite differences. Its entropy is harmonic, at 1 bar, with softer modes raised to 50 cm⁻¹.", "species": [{"species": "AlH2(MeCp)", "in_rev-vdW-DF2": {"spin": "singlet", "entropy_at_298_K_J_per_mol_K": 371, "wavenumbers_cm⁻¹_(imaginary_as_negative)": "26 86 156 221 233 323 422 536 543 605 617 628 772 787 832 844 849 878 933 965 1013 1018 1031 1078 1217 1221 1335 1369 1385 1397 1433 1447 1479 1798 1858 2942 2998 3023 3123 3126 3139 3153"}}]}, "run_times": ["search over shapes, conformers and spins, with the learned potential OrbMol-v2, 9 runs (2 to 16 atoms): 10 to 105 s each on 4 vCPUs (AMD EPYC, Intel Xeon).", "rev-vdW-DF2 relaxations and vibrations in plane waves, in the DFT code (16 atoms): 924 s on 8 vCPUs (AMD EPYC).", "single points in four functionals in plane waves, in the DFT code, 14 runs (1 to 16 atoms): 65 to 310 s each on 8 vCPUs (AMD EPYC).", "PBE0-D3(BJ) relaxations and vibrations, in the DFT code, 2 runs (15 to 16 atoms): 96 to 193 s each on 8 vCPUs (AMD EPYC).", "single points in four functionals, with PBE0's charges and bond orders, in the DFT code, 5 runs (15 to 16 atoms): 54 to 99 s each on 8 vCPUs (AMD EPYC).", "survey of the ways to fall apart, with the learned potential OrbMol-v2 (16 atoms): 116 s on 4 vCPUs (AMD EPYC).", "CCSD(T) in a triple-zeta basis, and MP2 in a quadruple-zeta one, in the DFT code, 9 runs (12 to 16 atoms): 19 to 534 s each on 16 vCPUs (AMD EPYC).", "PBE0-D3(BJ) relaxations and vibrations, in the DFT code, 8 runs (1 to 14 atoms): 3 to 66 s each on 4 vCPUs (AMD EPYC).", "single points in four functionals, with PBE0's charges and bond orders, in the DFT code, 8 runs (1 to 14 atoms): 4 to 66 s each on 4 vCPUs (AMD EPYC).", "CCSD(T) in a triple-zeta basis, and MP2 in a quadruple-zeta one, in the DFT code, 4 runs (1 to 4 atoms): 2 to 6 s each on 4 vCPUs (AMD EPYC).", "search for a saddle point, with the learned potential OrbMol-v2, 6 runs (16 atoms): 198 to 346 s each on 4 vCPUs (AMD EPYC).", "PBE0-D3(BJ) saddle search and vibrations, in the DFT code, 3 runs (16 atoms): 72 to 341 s each on 8 vCPUs (AMD EPYC)."]}